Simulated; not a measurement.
{"material": "amorphous Si₇₇Y₁₈B₅ oxide", "nominal_atomic_percent": {"B": 1.73, "O": 65.34, "Si": 26.69, "Y": 6.24}, "how_its_cells_were_made": "The learned potential PET-MAD-S 1.6 cooled 6 melts of about 100 atoms (starting temperature 4400 to 4500 K) at 120 K/ps, with its pressure corrected to DFT's, to 45% of their starting temperature, and then to 300 K in a few ps. VASP, in r²SCAN+rVV10 without spin, then relaxed each glass's atoms and volume at 0 K. Springs kept the hot anions from pairing. So fast a quench leaves more disorder than a real glass has, and the composition may really crystallise or unmix.", "cell": "Number 4 of 6. One cell's values scatter about the glass's.", "atoms_in_the_cell": {"B": 2, "O": 66, "Si": 27, "Y": 6}, "structure": {"method": "A learned potential's quench, last relaxed in r²SCAN+rVV10 by our DFT code.", "cubic_cell_side_angstrom": 11.291, "positions_angstrom": {"B": [[2.37, 1.28, 7.43], [8.01, 3.06, 9.28]], "O": [[5.89, 3.71, 3.74], [1.35, 2.31, 1.94], [5.48, 6.84, 10.89], [1.93, 5.52, 4.89], [5.91, 1.98, 7.36], [8.29, 3.12, 7.95], [3.01, 7.08, 0.75], [10.74, 5.51, 3.84], [4.83, 1.2, 3.92], [10.3, 2.26, 11.25], [8.19, 9.19, 6.16], [9.54, 8.91, 8.8], [0.68, 10.74, 5.87], [7.86, 11.09, 8.74], [2.67, 7.76, 6.1], [7.79, 1.99, 5.61], [7.97, 8.92, 3.53], [3.28, 3.21, 3.38], [6.52, 9.0, 10.11], [2.27, 9.36, 1.65], [11.18, 4.74, 6.37], [3.19, 2.2, 8.06], [10.22, 10.98, 7.62], [4.15, 2.93, 5.71], [7.33, 0.16, 0.04], [0.58, 7.88, 11.25], [5.39, 0.07, 9.64], [4.48, 9.19, 8.56], [9.0, 11.15, 4.62], [7.17, 8.02, 1.27], [0.69, 0.28, 0.52], [0.94, 7.25, 2.47], [3.18, 0.52, 1.19], [9.44, 0.32, 1.48], [9.6, 7.32, 2.29], [2.09, 5.57, 7.48], [6.96, 0.58, 2.57], [4.82, 5.37, 1.61], [8.23, 6.97, 10.42], [7.38, 6.29, 3.28], [10.39, 1.65, 5.87], [8.65, 3.89, 10.14], [7.95, 2.52, 1.13], [6.41, 10.61, 4.69], [0.79, 3.28, 4.33], [3.84, 7.57, 3.73], [3.58, 5.05, 10.55], [5.16, 8.56, 5.75], [10.01, 11.13, 10.24], [6.2, 6.51, 7.76], [9.4, 4.57, 1.29], [2.94, 0.45, 6.54], [4.66, 4.2, 8.0], [1.03, 1.39, 7.65], [4.79, 10.27, 2.49], [9.28, 2.44, 3.6], [7.09, 2.16, 9.75], [6.63, 4.32, 6.34], [1.94, 0.98, 4.14], [4.21, 9.68, 11.28], [2.11, 2.25, 10.7], [10.76, 8.0, 4.62], [11.04, 7.05, 7.7], [0.25, 5.0, 9.16], [4.36, 5.7, 5.94], [3.0, 9.9, 4.69]], "Si": [[0.49, 4.76, 4.84], [4.65, 2.77, 4.15], [9.36, 10.48, 8.95], [4.22, 6.07, 0.31], [9.13, 1.47, 4.83], [5.7, 11.26, 3.38], [7.88, 9.94, 4.76], [1.68, 7.9, 1.15], [10.87, 7.09, 3.3], [2.78, 6.16, 6.11], [3.58, 10.25, 1.36], [7.19, 2.85, 6.8], [9.16, 3.37, 0.3], [11.2, 0.62, 6.75], [0.41, 5.59, 7.67], [8.03, 7.62, 2.58], [1.89, 1.38, 0.71], [7.92, 0.88, 1.34], [6.89, 7.63, 10.99], [1.85, 2.45, 3.44], [5.52, 5.29, 7.09], [2.18, 11.12, 5.23], [6.89, 0.57, 9.84], [3.74, 8.48, 5.03], [5.03, 9.77, 9.92], [10.46, 0.66, 0.26], [4.51, 2.75, 7.25]], "Y": [[8.13, 4.11, 2.96], [2.29, 3.95, 9.51], [6.28, 8.62, 7.5], [10.32, 7.11, 10.0], [10.39, 8.77, 6.51], [5.15, 5.95, 3.53]]}}, "density": {"method": "The volume that VASP's r²SCAN+rVV10 gave after the learned potential's quench.", "known_error": "It was 4% from the measured density (root mean square) in 45 oxide glasses and dense films.", "g_per_cm3": 2.73}, "thermal_conductivity": {"method": "Calculated by the harmonic theory of Allen and Feldman, in r²SCAN+rVV10 without spin, by our plane-wave PAW DFT code. That relaxed the cell's atoms again at its volume, to 0.003 eV/Å, and found its force constants by perturbation theory, at 500 eV and Γ. They were interpolated to 4×4×4 wavevectors, with the long-ranged forces of the Born charges. A mode's diffusivity sums its couplings to the others by the heat flux, and we gave that sum's delta function a Gaussian's standard deviation of 1.4 meV, which is four spacings of the lower half of the modes. The modes have Bose–Einstein statistics, and the structure is frozen at every temperature. Anharmonicity, the long free paths of sound waves, any electrons' heat and a film's interfaces are left out.", "known_error": "It usually reads low, and it failed its check on films. For about 55 bulk oxide glasses at room temperature, it gave a median 0.8 of the measured value, and 0.65 to 1.1 for eight in ten. About a quarter of those were measured as diffusivities, which we multiplied by our own heat capacities. For 19 oxide and nitride films the median was 0.8 too, but that range was 0.5 to 1.6, and it predicted the changes between one laboratory's films no better than assuming none. In–Zn and In–Ga–Zn oxides read 0.45 to 0.75, and no oxide of Hf or Zr could be checked. Other temperatures are nearly unchecked, and the cold values can be much lower still, as Si₃N₄'s was at 100 K.", "at_300_k_w_per_m_k": 0.698, "along_x_y_and_z_at_300_k_w_per_m_k": [0.784, 0.655, 0.655], "by_temperature_w_per_m_k": {"100 K": 0.385, "150 K": 0.506, "200 K": 0.589, "250 K": 0.651, "300 K": 0.698, "400 K": 0.766, "500 K": 0.81, "600 K": 0.84}}, "dielectric_response": {"method": "Perturbation theory in r²SCAN+rVV10 by our DFT code, on a shifted 2×2×2 mesh, with the ions' part from the harmonic modes at Γ. One soft mode can dominate that part in a cell.", "known_error": "These weren't themselves checked against measurements. In 356 oxide cells both constants were a median 2% above those of a method in VASP, whose static constant erred by about 25% against measured oxides. That one was 1.6 to 1.8 times too high for five of nine films with much La or Zr, and only 0.4 to 0.6 of the four highest measured constants, those of Nb₂O₅, SrTa₂O₆, LaLuO₃ and a bismuth borate.", "electronic_dielectric_constant": 2.43, "static_dielectric_constant": 5.56, "mean_born_charges_e": {"B": 2.12, "O": -1.71, "Si": 3.24, "Y": 3.48}}, "run_times": ["r²SCAN+rVV10 relaxation, perturbation theory with a field and Allen–Feldman sums in our DFT code (101 atoms): 499 s on 16 vCPUs (AMD EPYC)."]}